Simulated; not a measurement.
{"formula": "Cu3VTe2S2", "space_group": "Cmm2", "property": "electronic permittivity and Born charges", "method": {"name": "HSE06 perturbation theory, with the ions held, on the structure from r²SCAN", "program": "dft", "known_error": "In our tests of HSE06 on 19 crystals without moments, the electronic permittivity was typically 2% from the measured one, and at worst 35% too low."}, "notes": ["The indices and the reflectance, at normal incidence, hold well below the gap and above the vibrations, and the polarisability is by Clausius and Mossotti's relation. A single permittivity is a mean over directions, and the single index and the reflectance follow from the mean electronic permittivity. The principal indices are listed lowest first, and the birefringence is their spread.", "Tensors have x along a and y in the plane of a and b, and a Born tensor is that of the atom at its site's listed position, with a row for each direction of the field. An element's sites are numbered in the structure's order.", "The structure's stability wasn't tested in HSE06.", "The values leave out spin–orbit coupling.", "The remaining notes are on the crystal's structure and ground state.", "r²SCAN puts Cu's and Ag's filled d levels too high, so such a compound's gap is typically 0.6 to 1.1 eV too narrow, and can close."], "caution": "Some of these results are doubtful; see the notes after them.", "values": {"electronic_permittivity": 7.56, "refractive_index": 2.75, "principal_refractive_indices": [2.646, 2.651, 2.943], "birefringence": 0.297, "reflectance_below_the_gap": 0.218, "electronic_polarisability_Å3_per_formula_unit": 29.4, "electronic_permittivity_tensor": [[8.66, 0, 0], [0, 7.03, 0], [0, 0, 7.0]], "born_charges_e": [{"site": "Cu1", "mean": 0.15, "tensor": [[0.18, 0, 0], [0, 0.18, 0], [0, 0, 0.1]]}, {"site": "Cu2", "mean": 0.18, "tensor": [[0.03, -0.01, 0], [-0.07, 0.28, 0], [0, 0, 0.23]]}, {"site": "V", "mean": 1.53, "tensor": [[1.5, 0, 0], [0, 1.5, 0], [0, 0, 1.59]]}, {"site": "Te", "mean": -0.32, "tensor": [[-0.99, 0, -1.08], [0, 0.3, 0], [-0.82, 0, -0.26]]}, {"site": "S", "mean": -0.7, "tensor": [[0.12, 0, 0], [0, -1.41, 1.03], [0, 1.08, -0.81]]}]}, "structure": {"cell": {"a": 7.799, "b": 8.202, "c": 5.62}, "sites": [["Cu", "2a", 0, 0, 0], ["Cu", "4c", 0.25, 0.25, 0.4624], ["V", "2a", 0, 0, 0.4808], ["Te", "4d", 0.2679, 0, 0.7401], ["S", "4e", 0, 0.2193, 0.2539]], "relaxed_in": "r²SCAN", "starting_structure": "a calculated one, made by putting other elements into a structure from the Materials Project or the Crystallography Open Database and relaxing it with the learned potential PET-OMat"}, "ground_state": {"method": "r²SCAN", "program": "dft", "energy_above_hull_meV_per_atom": 5, "magnetic_order": "none"}, "notes_on_the_results": {"notes": ["Where the gap without exact exchange is narrow or closed, as it is here, HSE06's electronic permittivity can be far off."]}, "run_times": {"this_property": ["HSE06 single point (8 atoms, 48 k-points): 18 s on 16 vCPUs (AMD EPYC).", "HSE06 DFPT permittivity and Born charges with their ground state (8 atoms, 48 k-points, further k-points of its own for the field's response): 65 s on 16 vCPUs (AMD EPYC).", "Together these used 22 vCPU-minutes."]}}